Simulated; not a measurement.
{"formula": "KPrPdO3", "space_group": "C2/m", "property": "lattice thermal conductivity", "of": {"temperature_K": 600}, "method": {"name": "the phonons' Boltzmann equation with three-phonon, four-phonon and isotope scattering, and wave-like tunnelling between branches, on forces from r²SCAN", "program": "Our DFT code, phono3py 4.13 and FourPhonon 1.3, with our own scripts for the force constants", "known_error": "In our tests near 300 K, some in PBEsol, crystals that were too anharmonic for this method or had imaginary modes came out at 0.3 to 4 times the measured value."}, "notes": ["Wavevectors q are in the reciprocal axes of the conventional cell.", "Our tests of these vibrations against measurement had no crystal with a partly filled 4f shell in the core.", "The remaining notes are on the crystal's structure and ground state.", "Pr is calculated as trivalent, with its 4f electrons held in the core, so their moment and levels are left out. Its PAW file is pslibrary's, regenerated with an added f projector that was set by agreement with VASP.", "Pr's filled 4f level can really lie above the anions' bands, and narrow the gap greatly."], "caution": "Some of these results are doubtful; see the notes after them.", "values": {"conductivity_W_per_m_K": null}, "structure": {"cell": {"a": 13.348, "b": 3.966, "c": 7.435, "beta": 105.3}, "sites": [["K", "4i", 0.1425, 0, 0.0652], ["Pr", "4i", 0.1495, 0, 0.5806], ["Pd", "4i", 0.4939, 0, 0.7279], ["O", "4i", 0.0064, 0, 0.3028], ["O", "4i", 0.3332, 0, 0.6359], ["O", "4i", 0.3484, 0, 0.2157]], "relaxed_in": "r²SCAN", "starting_structure": "a measured one from the Crystallography Open Database"}, "ground_state": {"method": "r²SCAN", "program": "our DFT code", "energy_above_hull_meV_per_atom": 0, "magnetic_order_without_4f_moments": "none"}, "notes_on_the_results": {"notes": ["The conductivity isn't settled, since at 600 K the calculated widths of its phonons are on average 8.3% of their frequencies, and we trust this perturbation theory only up to 8%. The fitted force constants give no imaginary phonon.", "The solution itself came to 2.23 W/(m K), as a mean over directions. That and the figures below may be far off, and count as no values. In our tests, crystals that were too anharmonic mostly came out at 0.4 to 0.9 times their measured conductivities, but CuI at 4 times. The force constants were fitted to the forces in 118 randomly displaced supercells, with Born charges found by perturbation theory in our DFT code with r²SCAN.", "By direction, the solution came to 2.92 W/(m K) along a, 2.90 along b and 0.95 along c, and its principal values are 0.87, 2.90 and 2.93. The lowest lies 4° from the normal to a and b.", "The heat capacity is 2.50 MJ/(m³ K). In displacements as large as classical thermal motion's, the cubic forces are 26% of the harmonic ones. The strongest bonds set that figure, which says little of a loosely held atom. Over all the modes, most of which carry little heat, the phonons' widths are on average 8.3% of their frequencies. Four-phonon collisions make 15% of the scattering of those that carry the heat.", "Half of the heat is carried by phonons below 53 cm⁻¹, and nine tenths below 246, in a spectrum that reaches 719 and whose widest gap runs from 423 to 464. Half is carried by free paths of over 16 nm, in modes that hold 0.59% of the heat capacity. Half is carried by phonons that are faster than 3.0 km/s, and half by those that live longer than 5.0 ps. These medians follow whichever modes still carry the heat, so more scattering can raise them. Those figures are of the mean over directions. In the worst one, half of the heat is carried by modes that hold 0.22% of the heat capacity, and the carriers' velocities have a median component that way of 1.6 km/s, and their lifetimes a median of 6.3 ps. In the best, those are 0.22%, 2.6 km/s and 5.9 ps.", "By frequency, in steps of 100 cm⁻¹ from zero, the shares of the heat are 76, 13, 3, 1, 1, 1 and 5%. By branch, counted from the lowest at each wavevector, the first 6 carry 13, 31, 29, 2, 2 and 1%, and the other 30 together 22%.", "These are the 8 modes with the largest shares of the heat on this mesh of 910 wavevectors, each with its number of equivalent wavevectors, its frequency, speed and lifetime, and their joint share: branch 2 at q = (1/5, 0, 0), ×2, 17 cm⁻¹, 3.2 km/s, 170 ps, 6.5%; branch 3 at q = (1/5, 1/13, 0), ×4, 50 cm⁻¹, 5.8 km/s, 13 ps, 3.6%; branch 3 at q = (0, 1/13, 0), ×2, 42 cm⁻¹, 6.2 km/s, 13 ps, 2.7%; branch 2 at q = (0, 1/13, 0), ×2, 20 cm⁻¹, 3.1 km/s, 47 ps, 2.4%; branch 3 at q = (1/5, 0, 0), ×2, 31 cm⁻¹, 6.0 km/s, 15 ps, 2.0%; branch 3 at q = (1/5, 1/13, −1/7), ×4, 50 cm⁻¹, 5.5 km/s, 7.8 ps, 1.9%; branch 3 at q = (1/5, 0, −1/7), ×2, 32 cm⁻¹, 5.0 km/s, 16 ps, 1.9%; branch 3 at q = (0, 1/13, 1/7), ×4, 45 cm⁻¹, 5.6 km/s, 6.3 ps, 1.7%. The modes nearest Γ also stand for the longer waves that the mesh misses, so their shares, and those of the lowest frequencies, depend on the mesh.", "It would be 20% higher without four-phonon scattering, the same with one isotope of each element, and the same by relaxation times, which treat every collision as resisting the flow. Tunnelling between modes gives 17% of it, or 0.38 W/(m K), which is left out of the shares of the heat above. Our own correction for the longest sound waves, which phono3py's mesh samples poorly, gives 11% of the conductivity. In grains of 100 nm, whose walls scatter every phonon, it is 1.78 W/(m K), or 80% as much. That includes 0.38 W/(m K) of tunnelling, which was calculated again with the walls' scattering added to the modes' widths. Of the heat in those grains, tunnelling aside, half is carried below 68 cm⁻¹ and nine tenths below 477, and the lowest three branches carry 65%. With tunnelling, the conductivity within such a grain is 2.16 W/(m K) along a, 2.43 along b and 0.80 along c. Tunnelling isn't calculated again for the mean values without four-phonon scattering and with one isotope of each element, but is held at 0.38 W/(m K).", "By the fitted force constants, the lowest optical mode at Γ is 88 cm⁻¹, moving the atoms mostly along b, with 58% of its kinetic energy on Pr, 25% on K and 13% on Pd; and the lowest mode of the waves that double the cell, at q = (0, 0, 1/2), is 36 cm⁻¹, moving the atoms mostly along b, with 54% of its kinetic energy on Pr, 31% on Pd and 14% on O. Under 40 cm⁻¹ the fit can be off by tens of cm⁻¹, and can hide a weak instability. A mode can be low because its atoms are heavy, so these shares needn't show which atom is held most loosely.", "At 600 K its phonons are strongly damped. Heat then also shifts their frequencies, which is left out, and can change the value by a third or more. The 4f levels of Pr, which scatter phonons and hold heat in a real crystal, are left out.", "A separate calculation of its harmonic spectrum, by frozen waves, found no imaginary mode at its own wavevectors.", "The remaining notes are on the crystal's structure and ground state.", "In our tests on compounds of Rh, Ir, Pd, Pt or Au with oxygen or a halogen, so narrow a gap in r²SCAN was typically 45 to 65% narrower than HSE06's, which may itself be too wide."]}, "run_times": {"this_property": ["Drawing of randomly displaced supercells: 2 s on 4 vCPUs (AMD EPYC).", "Our DFT code, r²SCAN single point, 98 runs: from 8 s (48 atoms, 2×2×2 k-mesh) to 46 s (60 atoms, 3×3×3 k-mesh) on 16 vCPUs (AMD EPYC), summing to 25 min.", "Our DFT code, r²SCAN single point, 24 runs (36 atoms): from 27 s (2×2×2 k-mesh) to 39 s (12 k-points) on 4 vCPUs (AMD EPYC), summing to 14 min.", "Our DFT code, r²SCAN DFPT permittivity and Born charges with their ground state (12 atoms, 128 k-points, 400-point k-mesh for the field's response in a reduced basis, 720-point k-mesh for the sum of the electric susceptibility): 5.0 min on 16 vCPUs (AMD EPYC).", "phono3py and FourPhonon, phonon Boltzmann transport with three-phonon scattering and randomly sampled four-phonon processes, after a fit of force constants to given forces (12 atoms, 910 three-phonon q-points): 7.4 min on 16 vCPUs (AMD EPYC).", "Together these used 11 vCPU-hours."]}}